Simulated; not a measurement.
{"formula": "LiBeN", "space_group": "P2_1/c", "property": "point defect", "of": {"defect": "Mg on Li's site"}, "method": {"name": "HSE06 supercell at one k-point, with the atoms held where r²SCAN left them after a search in PBEsol, and corrected for its size", "program": "VASP 6.6.1, with our DFT code for the band gap and the permittivities, and pydefect 0.10.1 for the correction"}, "notes": ["Charges from +1 to −1 were calculated, in a supercell of 96 atoms whose images lie 9.8 Å apart. There, at one mean-value k-point, away from Γ, VASP relaxed eleven defect structures with PBEsol, and then, with r²SCAN, the best at each charge that the defect held. A relaxation stops, often at its first step in the second functional, once it is predicted to gain under 4 meV more in the first or 8 meV in the second, and that gain is counted. One that runs out of steps may have up to 50 meV left. The size correction (after Kumagai and Oba) uses a static permittivity of 7.2 to 10.4 by axis.", "This Mg has its usual valence at a charge of +1, so at −1 the last electrons may be trapped on the host's atoms beside it, or lie in its own 3s shell. Only the nearest neighbours are listed, so longer bonds may be left out.", "The remaining notes are on the crystal's structure and ground state.", "The gap in r²SCAN is typically 20 to 30% too narrow, by our tests."], "caution": "Some of these results are doubtful; see the notes after them.", "structure": {"cell": {"a": 4.518, "b": 4.722, "c": 5.777, "beta": 125.09}, "sites": [["Li", "4e", 0.1763, 0.042, 0.4119], ["Be", "4e", 0.4189, 0.6073, 0.6071], ["N", "4e", 0.3482, 0.6958, 0.3001]], "relaxed_in": "r²SCAN", "starting_structure": "a measured one from the Crystallography Open Database"}, "values": {"host_band_gap_eV": 3.9, "stable_charges": null, "transition_levels": [{"charges": "+1/-1", "above_valence_band_eV": null, "below_conduction_band_eV": null}]}, "ground_state": {"method": "r²SCAN", "program": "our DFT code", "energy_above_hull_meV_per_atom": 0, "magnetic_order": "none"}, "notes_on_the_results": {"notes": ["VASP then ran HSE06 on three of the defect's structures and on the perfect cell, with the atoms held. Those are the states that were stable in r²SCAN or might become so, and the hybrid hasn't tested any other charge. The valence-band top is the perfect cell's highest level, moved by r²SCAN's step from its k-point to the true top, and the gap of 3.9 eV is HSE06's by our DFT code.", "As the Fermi level rises through the gap, the defect's charge seems to go from +1 to −1. (+1/−1) isn't settled: at a charge of 0, the search for a trapped electron found only one that has at most a quarter of its orbital on any one atom, and whose depth this method can't give. Such a carrier can still be a small polaron that one atom shares with its neighbours. By r²SCAN or r²SCAN+rVV10, with the self-interaction taken out, most that we examined had over two thirds of their orbital on seven atoms. Whatever that state's energy, the charges +1 and −1 cross 3.79 eV above the valence-band top and 0.11 eV below the conduction-band bottom, so the donor level is at least that deep. The charge of −1 may not be stable at all, since the state at a charge of 0 may lie lower.", "Counting from the valence-band top, the study from r²SCAN's energies, in the same gap, has (+1/0) not settled.", "At a charge of +1, it has 4 N at 2.04 to 2.17 Å, 3 Be at 2.37 to 2.57 Å and 2 Li at 2.53 to 2.61 Å, where Li had 4 N at 2.07 to 2.21 Å, 3 Be at 2.29 to 2.52 Å and 2 Li at 2.37 to 2.52 Å. At a charge of −1, it has 4 N at 2.09 to 2.23 Å, 5 Be at 2.40 to 2.52 Å and 2 Li at 2.51 to 2.61 Å, where Li had 4 N at 2.07 to 2.21 Å, 3 Be at 2.29 to 2.52 Å and 2 Li at 2.37 to 2.52 Å.", "In HSE06 some of the charge is in a band at a charge of 0, so that state is left out.", "These further numbers aren't settled. A state at a charge of 0 isn't counted, since some of the charge is in a band. If it is counted, then by HSE06's own states, at +1, 0 and −1, the metastable (+1/0) lies 0.08 eV below the conduction-band bottom. The energy of an electron in a wide orbital depends on the cell. At its one k-point, the perfect crystal's lowest empty level lies 0.41 eV above the conduction-band bottom, and the electron gains up to 0.16 eV by exchange with itself.", "HSE06 often makes so wide a gap too narrow, by a few tenths of an eV or, in the widest, by over 2 eV, so levels may lie further from one edge or both than is given, and one just inside the true gap may be missed.", "The remaining notes are on the crystal's structure and ground state.", "Only estimates put some other structures of this formula higher, so one may still be lower. They rest partly on a stored DFT result in our DFT code's r²SCAN+rVV10, shifted by a fit to the scale of our DFT code's r²SCAN, and partly on structures that a learned potential relaxed, and DFT didn't."], "on_the_method": {"known_error": "Twenty donors' levels were 0.13 eV from measured ones on average, but the eight deeper than 0.1 eV were 0.3 off and the worst 1.2."}}, "run_times": {"this_property": ["Our DFT code, r²SCAN single point (12 atoms, 90 k-points): 7 s on 4 vCPUs (AMD EPYC).", "Our DFT code, HSE06 single point with band energies (12 atoms, 48 k-points, bands at 1 k-point): 16 s on 16 vCPUs (AMD EPYC).", "Our DFT code, r²SCAN single point with band energies (12 atoms, 180 k-points, bands at 4 k-points): 7 s on 4 vCPUs (AMD EPYC).", "Our DFT code, r²SCAN DFPT Γ-point phonons, permittivity and Born charges with their ground state (12 atoms, 90 k-points, further k-points of its own for the field's response): 19 s on 16 vCPUs (AMD EPYC).", "pydefect, finite-size charge corrections, 15 runs: 2 to 3 s each on 4 vCPUs (AMD EPYC), summing to 35 s.", "Its runs, timed or not, include those on the perfect crystal, and the semilocal search for the defect's structures."]}}